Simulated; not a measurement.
{"step": "HI* + O* → OH* + I*", "face": "CoSi₂(110)", "about": "Part of a network of reactions for the thermal atomic layer deposition of CoSi2 on itself. The slab was cut from the crystal at rev-vdW-DF2's lattice (a = 5.349 Å), and is 7.6 Å thick, with its lowest 60% of atoms held and Co and Si outermost. In rev-vdW-DF2 its surface energy is 16% above that of the lowest face that was tried, (111), at chemical potentials midway between those of the film's equilibria with its two neighbouring solids. In rev-vdW-DF2's tests of this slab with Cl, CO and an adatom, a finer k-mesh than the energies' moved an energy of adsorption by up to 0.03 eV (1.8%), a wider cell (where the site was the same) by 0.02 eV (1.3%), and more held layers by 0.03 eV (1.8%), where the percentages are of those energies' mean size.", "method": "Plane-wave PAW DFT in our DFT code. rev-vdW-DF2 made the structures and vibrations, from starts that learned potentials proposed, and r²SCAN+rVV10, optB88-vdW and RPBE are single points on those structures. optB88-vdW is close kin to rev-vdW-DF2, so their agreement shows little, and RPBE has no dispersion, so it binds large fragments too weakly. A star marks what is adsorbed. Each fragment is alone in its cell on a clean face, where a film that grows is crowded and rough. Energies are electronic, with no zero-point energy unless they say so. The slab is Co30Si60, with its lowest 54 atoms held, in a cell of 1.21 nm² by 25 Å, with a dipole correction. Its k-mesh is 2×2 shifted for structures and 3×3 shifted for energies, which are extrapolated from a Gaussian smearing of 0.2 eV. Each energy had a search for lower electronic states. rev-vdW-DF2's also tested for a magnet, and the other methods have spin only where it found one. Wavenumbers are with the slab held still, so by the reduced mass the stretch of a bond to one of its atoms is too low, by up to about half where that atom is much the lighter. Reactants and products are each at their lowest found, and apart, from runs that aren't among those timed here. Atoms count as bonded within 1.22 times the sum of their covalent radii plus 0.1 Å, and hollows of different stacking aren't told apart.", "search": "The learned potential PET-MAD began 18 scans and 40 guesses with the bonds half made, and refined the lowest, which it also tried at 24 other places. Another learned potential climbed from 32 copies of the lowest tops. DFT tried 2 of the lowest paths, and a lower one may exist. Moves between sites and conformers are taken to be faster than the step. One calculator jumped between all these structures, which is the likely cause of any warning on its trajectory's energy.", "known_errors": ["Against 15 barriers of small molecules on Ru, Rh, Ir and NiAl, derived from measurements (three are those of functionals that match molecular beams, one of them RPBE), the mean absolute error was 0.41 eV (46% of the mean size) in rev-vdW-DF2, 0.50 (55%) in r²SCAN+rVV10, 0.35 (39%) in optB88-vdW and 0.16 (18%) in RPBE. On average rev-vdW-DF2 put the 7 from the gas 0.56 eV (77%) too low, the 5 splittings on the surface 0.29 eV (31%) too low and the 3 recombinations 0.28 eV (22%) too high. In rev-vdW-DF2, 29 differences between them of over 0.2 eV (0.87 on average) were 58% off, and 86% had the right sign. So rev-vdW-DF2 missed our pass mark (0.2 eV and 25%, with differences under 50% off and 85% right in sign). RPBE met it. Trends between faces are barely tested. No measured case had a halogen, a precursor or a large ligand, or was on Mo or a silicide.", "A random 162 steps were searched again on PET-MAD alone, about three times as hard and from another seed. In rev-vdW-DF2 its top was over 0.1 eV lower (about 14% of a typical barrier) in 24, and that much higher in 11. Only 10 of the lower ones were converged saddles that lead to the products, and those were at most 0.5 eV lower.", "As a test of the program alone, VASP made r²SCAN+rVV10 single points on the same structures for 1099 steps of smaller fragments without spin. Its barriers differed from our DFT code's by a mean 0.004 eV (0.6% of their mean size), and by at most 0.03."], "outcome": "The top is a saddle that was converged on DFT's forces, with a negative curvature along its mode. DFT relaxations from its two sides gave the structures before and after it. Those could stop at 0.05 eV/Å, so either may be a shelf and no true minimum.", "top_above_the_reactants_eV": {"rev-vdW-DF2": -0.12, "r²SCAN+rVV10": -0.15, "optB88-vdW": -0.08, "RPBE": -0.01, "range": "0.14 eV, of values near zero (0.07 eV without RPBE)"}, "reaction_energy_eV": {"rev-vdW-DF2": -0.69, "r²SCAN+rVV10": -0.88, "optB88-vdW": -0.57, "RPBE": -0.55, "range": "0.33 eV, 49% of their mean size (0.31 eV without RPBE)", "signs": "agree"}, "rates": {"about": "By transition-state theory, at kT/h over the highest in free energy of the top and the two sides, with no tunnelling, diffusion or count of equivalent paths. Where two fragments meet, a constant is per site, and is to be multiplied by both coverages. The adsorbate's atoms vibrate harmonically on a rigid slab, with imaginary modes and those under 50 cm⁻¹ raised to that, which understates the entropy of what is loosely bound.", "°C": [200, 300, 400], "forward": {"rev-vdW-DF2_zero_point_change_to_the_top_eV": -0.02, "rev-vdW-DF2_prefactor_over_the_top_at_300_°C_per_s": "5.4e+11", "log10_rate_constant_per_s": {"rev-vdW-DF2": [13.0, 13.0, 12.8], "r²SCAN+rVV10": [13.0, 13.1, 13.0], "optB88-vdW": [12.7, 12.6, 12.4], "RPBE": [12.1, 12.0, 11.9], "range": [0.9, 1.1, 1.1], "range_without_RPBE": [0.3, 0.5, 0.6]}}, "backward": {"rev-vdW-DF2_zero_point_change_to_the_top_eV": -0.12, "rev-vdW-DF2_prefactor_over_the_top_at_300_°C_per_s": "1.1e+12", "log10_rate_constant_per_s": {"rev-vdW-DF2": [7.2, 8.2, 8.8], "r²SCAN+rVV10": [5.1, 6.6, 7.5], "optB88-vdW": [8.1, 8.8, 9.3], "RPBE": [7.6, 8.4, 8.9], "range": [3.0, 2.2, 1.8], "range_without_RPBE": [3.0, 2.2, 1.8]}}}, "in_rev-vdW-DF2": {"apart": {"HI*": "I to 1 Co", "O*": "O to 2 Si", "I*": "I to 1 Co and 1 Si", "OH*": "O to 2 Si"}, "along_the_path": {"before": {"eV_against_the_top_on_the_structures_mesh": -0.01, "parting_I1–H2_Å": 1.65, "forming_H2–O3_Å": 2.17, "bonded": "I to 1 Co; O to 2 Si"}, "top": {"eV_against_the_top_on_the_structures_mesh": 0.0, "parting_I1–H2_Å": 1.71, "forming_H2–O3_Å": 1.67, "bonded": "I to 1 Co; O to 2 Si"}, "after": {"eV_against_the_top_on_the_structures_mesh": -0.63, "parting_I1–H2_Å": 2.51, "forming_H2–O3_Å": 1.0, "bonded": "I to 1 Co and 1 Si; O to 2 Si"}}, "at_the_top": {"bonds_to_the_slab_Å": {"I1–Co(s)": [2.69], "O3–Si(s)": [1.73, 1.74]}, "own_bonds_Å": {"I1–H2": 1.71}, "bader_charge_e": -1.43, "bader_charges_e": {"I1": -0.01, "H2": 0.14, "O3": -1.57}, "work_function_eV": {"clean": 5.09, "with_it": 4.86}, "d_band_centre_of_the_bonded_atoms_when_clean_eV": -1.17, "largest_move_of_a_slab_atom_Å": 0.11, "wavenumbers_cm-1": "68i 40 79 182 328 499 542 629 1526", "structure_Å": "I1 0.00 0.00 2.74; H2 -1.61 0.38 2.31; O3 -2.57 1.00 1.09; Co(s) 0.56 0.11 0.11; Si(s) -3.85 0.56 0.01; Si(s) -1.36 1.48 -0.06"}}, "notes": ["In rev-vdW-DF2, r²SCAN+rVV10, optB88-vdW the top lies below the reactants or the products, so the barrier is only the rise to the higher of those."], "notes_on_the_results": {"doubts": ["The minimum just before the top, with the reactants side by side, lies 0.13 eV below them apart, so the barrier from there is that much higher."]}, "run_times": ["a search for a fragment's poses with the learned potential PET-MAD (92 atoms): 194 s on 16 vCPUs (AMD EPYC).", "a search for a step's saddles with the learned potential PET-MAD (93 atoms): 2,033 s on 16 vCPUs (Intel Xeon).", "rev-vdW-DF2 search for a saddle and its ends in our DFT code, with the learned potential PET-MAD choosing the steps, 2 runs (93 atoms): 538 to 5,990 s each on 16 vCPUs (AMD EPYC, Intel Xeon).", "rev-vdW-DF2 relaxation of a slab in our DFT code (90 atoms): 25 s on 16 vCPUs (AMD EPYC).", "rev-vdW-DF2 single point on a slab in our DFT code, with a search for lower electronic states, 3 runs (90 to 93 atoms): 59 to 470 s each on 16 vCPUs (AMD EPYC, Intel Xeon).", "r²SCAN+rVV10 single point on a slab in our DFT code, with a search for lower electronic states, 2 runs (90 to 93 atoms): 132 to 1,706 s each on 16 vCPUs (AMD EPYC, Intel Xeon).", "optB88-vdW single point on a slab in our DFT code, with a search for lower electronic states, 2 runs (90 to 93 atoms): 154 to 183 s each on 16 vCPUs (Intel Xeon).", "RPBE single point on a slab in our DFT code, with a search for lower electronic states, 2 runs (90 to 93 atoms): 38 to 111 s each on 16 vCPUs (AMD EPYC, Intel Xeon).", "searches for saddles and their ends with a learned potential, and not DFT (93 atoms): 7 s on one shared H100.", "rev-vdW-DF2 force constants of an adsorbate by finite differences in our DFT code (93 atoms): 231 s on 16 vCPUs (AMD EPYC)."]}